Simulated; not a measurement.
{"formula": "Ba2ZrGeO6", "space_group": "Fm-3m", "property": "Seebeck coefficient against doping and temperature", "of": {"carriers": "electrons"}, "method": {"name": "Boltzmann equation at a constant relaxation time, on HSE06's bands with spin–orbit coupling, as our own script fitted them to its levels and r²SCAN's", "program": "The DFT code and BoltzTraP2 26.3.1", "known_error": "In our only tests with gaps over 1 eV in r²SCAN, on three oxides and TiCoSb, whose gaps reach 2.2 eV, it fell short of all 14 measured coefficients, typically by a third."}, "notes": ["BoltzTraP2 interpolated the bands from 78 k-points that symmetry leaves distinct, and misses further points near the edges by about 2 meV.", "Each mass is that of one parabolic band with as many electrons and the same conductivity or Seebeck coefficient.", "While one sign of carrier conducts, the coefficient depends on how the relaxation time changes with energy, and not on its length. The second set of values has scattering in proportion to the density of states, which in doped crystals missed measurements by more, nearly always falling short, and sometimes had the wrong sign.", "Doping only moves the Fermi level in the static crystal's bands, which is crude at 10²¹ per cm³. Phonon drag and polarons are left out, and whether the crystal can be so doped or so heated isn't calculated.", "The remaining notes are on the crystal's structure and ground state.", "The gap in r²SCAN is typically 20 to 30% too narrow, by our tests."], "caution": "Some of these results are doubtful; see the notes after them.", "structure": {"cell": {"a": 8.088}, "sites": [["Ba", "8c", 0.25, 0.25, 0.25], ["Zr", "4a", 0, 0, 0], ["Ge", "4b", 0.5, 0.5, 0.5], ["O", "24e", 0.2607, 0, 0]], "relaxed_in": "r²SCAN", "starting_structure": "a calculated one from the Alexandria database"}, "values": {"net_doping_per_cm3": [1e+18, 1e+19, 1e+20, 1e+21], "seebeck_coefficient_microvolt_per_K": {"300 K": [-528, -335, -174, -71], "600 K": [-668, -471, -282, -128], "900 K": [-742, -544, -349, -174]}, "seebeck_coefficient_with_scattering_by_density_of_states_microvolt_per_K": {"300 K": [-422, -229, -71, -27], "600 K": [-551, -354, -171, -55], "900 K": [-631, -433, -242, -87]}, "conductivity_over_relaxation_time_1e18_per_ohm_m_s": {"300 K": [0.055, 0.54, 4.7, 35], "600 K": [0.041, 0.41, 3.9, 32], "900 K": [0.033, 0.33, 3.2, 28]}, "fermi_level_above_the_conduction_band_bottom_eV": {"300 K": [-0.09, -0.02, 0.05, 0.18], "600 K": [-0.25, -0.13, -0.01, 0.16], "900 K": [-0.45, -0.27, -0.09, 0.12]}, "conductivity_mass_in_electron_masses": {"300 K": [0.52, 0.53, 0.59, 0.81], "600 K": [0.69, 0.7, 0.72, 0.88], "900 K": [0.85, 0.85, 0.87, 1.0]}, "seebeck_mass_in_electron_masses": {"300 K": [1.3, 1.3, 1.6, 2.4], "600 K": [1.9, 1.9, 2.0, 2.5], "900 K": [2.3, 2.3, 2.3, 2.5]}, "highest_power_factor_over_relaxation_time_1e10_W_per_m_K2_s": {"300 K": 18, "600 K": 52, "900 K": 86}, "doping_at_that_power_factor_per_cm3": {"300 K": 6e+20, "600 K": 1e+21, "900 K": 1e+21}, "seebeck_coefficient_at_that_power_factor_microvolt_per_K": {"300 K": -92, "600 K": -130, "900 K": -174}, "with_a_coefficient_of_at_least_100_microvolt_per_K": {"highest_power_factor_over_relaxation_time_1e10_W_per_m_K2_s": {"300 K": 18}, "doping_at_that_power_factor_per_cm3": {"300 K": 4e+20}, "seebeck_coefficient_at_that_power_factor_microvolt_per_K": {"300 K": -101}}, "gap_of_these_bands_eV": 5.59}, "ground_state": {"method": "r²SCAN", "program": "dft", "energy_above_hull_meV_per_atom": 32, "magnetic_order": "none"}, "notes_on_the_results": {"notes": ["The bands are r²SCAN's, corrected by a fit to HSE06's own levels at 52 k-points. Near the edges the fit misses a point that is left out of it by about 1 meV, on average.", "The bands have a gap of 5.59 eV, against a gap of 4.48 eV in r²SCAN with spin–orbit coupling.", "Within 0.3 eV of their bottom, the conduction bands have minima at X (3 valleys), at Γ (one valley, shared by 2 bands, 0.05 eV higher) and at Γ (one valley, 0.13 eV higher). Valleys with a barrier of under 15 meV between them count as one.", "The highest power factor is sought among the dopings of 10¹⁷ to 10²¹ per cm³ that give the coefficient the carriers' own sign, and leave the Fermi level within 0.5 eV of the gap. At 900 K it is still rising at one of those limits. At 300 K its coefficient is under 100 μV/K in size, so the carriers' own conduction of heat would leave a poor thermoelectric."]}, "run_times": {"this_property": ["r²SCAN+SOC single point with band energies, 3 runs (10 atoms, 4×4×4 k-mesh): from 13 s (bands at 4 k-points) to 33 s (bands at 19 k-points) on 4 vCPUs (Intel Xeon), summing to 67 s.", "r²SCAN+SOC single point with band energies (10 atoms, 4×4×4 k-mesh, bands at 63 k-points): 17 s on 16 vCPUs (Intel Xeon).", "Gaussian-process model of a hybrid's correction to the bands, 3 runs: 1 s each on 4 vCPUs (AMD EPYC), summing to 3 s.", "HSE06+SOC single point with band energies, 2 runs (10 atoms, 3×3×3 k-mesh, light settings): 29 s (bands at 28 k-points) and 56 s (bands at 20 k-points) on 16 vCPUs.", "BoltzTraP2, band interpolation and Boltzmann transport (10 atoms, 13 bands, 78 irreducible k-points): 5 s on 4 vCPUs (AMD EPYC).", "BoltzTraP2, band interpolation and search for valleys (10 atoms, 13 bands, 78 irreducible k-points): 3 s on 4 vCPUs (AMD EPYC).", "Together these used 32 vCPU-minutes."]}}